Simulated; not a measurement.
{"formula": "BaPdAuSb2", "space_group": "P2_1/m", "property": "Mössbauer parameters", "of": {"nucleus": "197Au"}, "method": {"name": "r²SCAN+rVV10", "program": "dft", "known_error": "Those of linear gold(I) were 11 to 38% too small, and those of square-planar gold(III) up to 1.9 mm/s off, most of all where the measured one is near zero."}, "notes": ["Spin–orbit coupling is left out, which can move the gradients at and beside Au and Sb. In our tests it moved some heavy elements' by next to nothing, and Bi's in Bi₂Se₃ by over half."], "values": {"sites": {"Au": {"isomer_shift_mm_per_s": null, "quadrupole_splitting_mm_per_s": -0.45, "Vzz_1e21_V_per_m2": -4.28, "asymmetry": 0.06, "Vzz_axis": "at 53° to its shortest bond (to Sb)"}}}, "structure": {"cell": {"a": 4.83, "b": 4.801, "c": 10.79, "beta": 90.79}, "sites": [["Ba", "2e", 0.2444, 0.25, 0.247], ["Pd", "2e", 0.2514, 0.25, 0.6163], ["Au", "2e", 0.7832, 0.25, 0.0002], ["Sb", "2e", 0.2772, 0.25, 0.864], ["Sb", "2e", 0.7484, 0.25, 0.5004]], "relaxed_in": "r²SCAN+rVV10", "starting_structure": "a calculated one, made by putting other elements into a structure from the Materials Project or the Crystallography Open Database and relaxing it with the learned potential PET-OMat"}, "ground_state": {"method": "r²SCAN+rVV10", "program": "dft", "energy_above_hull_meV_per_atom": 15, "magnetic_order": "none"}, "notes_on_the_results": {"notes": ["The parameters are for atoms at rest. Velocities are for the γ ray of 77.3 keV. The splitting has the sign of eQVzz, for the ground level's tabulated quadrupole moment Q of +547 mb (Stone, IAEA, INDC(NDS)-0833, 2021).", "At Au the isomer shift comes out as +1.62 mm/s.", "By Löwdin's projections in the DFT code, Au's d orbitals hold 9.69 electrons, and dxy + dx²−y² − (dxz + dyz)/2 − dz² is +0.01, with z along the axis of Vzz. These counts move charge from anions to cations, so they compare only between sites with like neighbours, and to about 0.03 electron. A positive imbalance makes Vzz more positive, but uneven p orbitals, which aren't counted, often outweigh it.", "The isomer shift is against a source in Pt, from the density at the nucleus by a straight line that is fitted to the measured shifts of 12 sites. It misses those by nearly a fifth of their range, so the shift isn't given as a value."]}, "run_times": {"this_property": ["r²SCAN+rVV10 single point with electric field gradients (10 atoms, 1,584 k-points): 2.1 min on 16 vCPUs (Intel Xeon).", "r²SCAN+rVV10 single point with electric field gradients on a coarser k-mesh as a check (10 atoms, 770 k-points): 6.1 min on 4 vCPUs (Intel Xeon).", "r²SCAN+rVV10 single point (10 atoms, 360 k-points): 21 s on 16 vCPUs (AMD EPYC).", "Together these used 64 vCPU-minutes."]}}